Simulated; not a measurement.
{"formula": "Cu2HgGeS4", "space_group": "Pmn2_1", "property": "point defect", "of": {"defect": "Mg on Cu's site"}, "method": {"name": "HSE06 supercell at one k-point, with the atoms held where r²SCAN left them after a search in PBEsol, and corrected for its size", "program": "VASP 6.6.1, with our DFT code for the band gap and the permittivities, and pydefect 0.10.1 for the correction", "known_error": "Twenty donors' levels were 0.13 eV from measured ones on average, but the eight deeper than 0.1 eV were 0.3 off and the worst 1.2."}, "notes": ["Only the nearest neighbours are listed, so longer bonds may be left out.", "A shallow level's depth isn't the hybrid's own, since the model takes its mass and permittivity from the study in r²SCAN.", "The remaining notes are on the crystal's structure and ground state.", "r²SCAN puts Cu's and Ag's filled d levels too high, so such a compound's gap is typically 0.6 to 1.1 eV too narrow, and can close."], "caution": "Some of these results are doubtful; see the notes after them.", "structure": {"cell": {"a": 7.704, "b": 6.544, "c": 6.316}, "sites": [["Cu", "4b", 0.2495, 0.1698, 0], ["Hg", "2a", 0, 0.3448, 0.4947], ["Ge", "2a", 0, 0.6776, 0.0033], ["S", "2a", 0, 0.3432, 0.091], ["S", "2a", 0, 0.7088, 0.6479], ["S", "4b", 0.2297, 0.8446, 0.1382]], "relaxed_in": "r²SCAN", "starting_structure": "a calculated one from the Materials Project"}, "values": {"host_band_gap_eV": 1.19, "stable_charges": [1, 0], "further_charges_may_be_stable": true, "transition_levels": [{"charges": "+1/0", "above_valence_band_eV": 1.18, "below_conduction_band_eV": 0.01, "kind": "shallow donor"}]}, "ground_state": {"method": "r²SCAN", "program": "our DFT code", "energy_above_hull_meV_per_atom": 1, "magnetic_order": "none"}, "notes_on_the_results": {"notes": ["Charges from +1 to −1 were calculated, in a supercell of 64 atoms whose images lie 11.9 Å apart. There, at one mean-value k-point, away from Γ, VASP relaxed ten defect structures with PBEsol, and then, with r²SCAN, the best at each charge that the defect held. A relaxation stops, often at its first step in the second functional, once it is predicted to gain under 4 meV more in the first or 8 meV in the second, and that gain is counted. One that runs out of steps may have up to 50 meV left. The size correction (after Kumagai and Oba) uses a static permittivity of 11.6 to 15.2 by axis, from our DFT code's perturbation theory with r²SCAN. That functional gives this crystal a direct gap of only 0.36 eV, so the permittivity is a rough one, from a coarse k-mesh that avoids the points of high symmetry.", "VASP then ran HSE06 on two of the defect's structures and on the perfect cell, with the atoms held. Those are the states that were stable in r²SCAN or might become so, and the hybrid hasn't tested any other charge. The valence-band top is the perfect cell's highest level, moved by r²SCAN's step from its k-point to the true top, and the gap of 1.2 eV is HSE06's by our DFT code. These values leave out spin–orbit coupling, which narrows the ground state's gap by 0.02 eV.", "As the Fermi level rises through the gap, the defect's charge goes from +1 to 0. (+1/0) is shallow: no deeper state of its electron was found, and a hydrogen-like model with a calculated band mass of 0.13 free-electron masses binds it by roughly 0.01 eV. No negative state was found to be stable in the gap.", "Counting from the valence-band top, the study from r²SCAN's energies, in the same gap, has (+1/0) shallow, about 0.01 eV from the conduction-band bottom by a hydrogen-like model.", "At a charge of +1, it has 4 S at 2.42 Å, where Cu had 4 S at 2.30 Å.", "In HSE06 some of the charge is in a band at a charge of 0, so that state is left out.", "At a charge of −1 the extra electrons spread widely from each of the search's usual starting structures that settled in PBEsol, whose conduction band lies too low. So four distorted starting structures were relaxed again at a k-point where that band lies 0.40 eV higher. None gave a settled structure with those electrons localised in the gap. A DX centre isn't ruled out.", "These further numbers aren't settled. A state at a charge of 0 isn't counted, since some of the charge is in a band. If it is counted, then by HSE06's own states, at +1 and 0, (+1/0) lies 0.68 eV inside the conduction band. The energy of so spread an electron depends on the cell. At its one k-point, the perfect crystal's lowest empty level lies 0.84 eV above the conduction-band bottom, and the electron gains up to 0.10 eV by exchange with itself.", "Another form of this crystal is 2 meV per atom lower, so this one may be unstable to a distortion that this supercell can't hold."]}, "run_times": {"this_property": ["Our DFT code, r²SCAN single point (16 atoms, 36 k-points): 14 s on 4 vCPUs (AMD EPYC).", "Our DFT code, HSE06 single point with band energies (16 atoms, 54 k-points, bands at 1 k-point): 3.7 min on 16 vCPUs (AMD EPYC).", "Our DFT code, r²SCAN single point with band energies (16 atoms, 64 k-points, bands at 4 k-points): 24 s on 4 vCPUs (AMD EPYC).", "Our DFT code, r²SCAN DFPT permittivity and Born charges with their ground state (16 atoms, 36 k-points): 5.1 min on 16 vCPUs (AMD EPYC).", "Our DFT code, r²SCAN DFPT Γ-point phonons with their ground state (16 atoms, 36 k-points): 39 min on 16 vCPUs (AMD EPYC).", "pydefect, finite-size charge corrections, 11 runs: 2 to 3 s each on 4 vCPUs, summing to 23 s.", "Its runs, timed or not, include those on the perfect crystal, and the semilocal search for the defect's structures."]}}